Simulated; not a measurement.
{"formula": "CaCo3Rh3As4", "space_group": "P-6m2", "property": "orbital make-up of the electronic states", "method": {"name": "r²SCAN, with Löwdin's projections of the states", "program": "our DFT code", "known_error": "In our tests on 61 crystals, our DFT code and VASP agreed within 0.05 eV on a centre and 1 point on a share nine times in ten, but another choice of orbitals often changes a share by 10 to 60% of itself, and typically moves a centre by 0.1 eV, or by 0.3 for an early metal's d and 0.7 for a metal's p."}, "notes": ["Our DFT code projects the states on free atoms' orbitals, made orthogonal by Löwdin's method, and our own script averages over energy, so counts and shares are approximate.", "A shell's centre is the mean energy of the middle 80% of its filled states, over all its element's atoms, and its marks are the means around their 10% and 90% points. Its count includes its share of the bonds, so a formally empty shell has one too.", "Energies are from the Fermi level, and states are counted down to −12 eV, or −17 for As 4s and As 4p. A shell may have gaps between its marks, so its centre is a mean and needn't be a level. Weight in a distant band can pull a mark far out, and the centre too.", "Densities of states are of both spins, and are converged to about 5%, except beside narrow peaks and in dips. Those at the Fermi level are averaged over about 0.1 eV, so beside a steep edge they take in its tail.", "The rest of the states lies in shells that aren't named, such as most elements' outer s, or in no orbital, as between the atoms. Most metals' empty p shells aren't projected on, so their neighbours' counts and shares take in part of that weight.", "The empty d shell of Ca is projected on for the shares, and not for the counts.", "The d shell of Ca is wide enough to take in part of the neighbours' states, so its weight at the Fermi level can be too high.", "The remaining notes are on the crystal's structure and ground state.", "r²SCAN puts the magnetic metals Cr, Fe and Co too low in energy beside many of their compounds, so one that has been made can seem unstable, most of all where that element is among its competing phases.", "r²SCAN can give a metal moments that are too large, or that the real one lacks, and can choose the wrong order."], "caution": "The crystal's structure or ground state is in some doubt; see the notes after the results.", "structure": {"cell": {"a": 7.167, "c": 3.648}, "sites": [["Ca", "1a", 0, 0, 0], ["Co", "3j", 0.5396, 0.4604, 0], ["Rh", "3k", 0.2009, 0.7991, 0.5], ["As", "1c", "1/3", "2/3", 0], ["As", "3k", 0.8088, 0.1912, 0.5]], "relaxed_in": "r²SCAN", "starting_structure": "a calculated one from the Open Quantum Materials Database"}, "values": {"filled_shells": {"Co 3d": {"electrons_per_atom": 7.9, "centre_eV": -2.09, "lower_mark_eV": -4.2, "upper_mark_eV": -0.7}, "Rh 4d": {"electrons_per_atom": 8.4, "centre_eV": -3.0, "lower_mark_eV": -5.7, "upper_mark_eV": -1.2}, "As 4s": {"electrons_per_atom": 1.6, "centre_eV": -12.24, "lower_mark_eV": -13.5, "upper_mark_eV": -7.0}, "As 4p": {"electrons_per_atom": 3.7, "centre_eV": -4.72, "lower_mark_eV": -6.9, "upper_mark_eV": -1.5}}, "states_at_the_fermi_level_per_eV_per_atom": 0.46, "mean_states_per_eV_per_atom_in_ranges_from_the_fermi_level": {"−1.5 to 0 eV": 0.91, "−0.3 to 0 eV": 0.47, "0 to 0.3 eV": 0.46, "0 to 1.5 eV": 0.51}, "shares_at_the_fermi_level_percent": {"Co 3d": 47, "Rh 4d": 24, "As 4p": 20, "Ca 3d": 3, "As 4s": 2, "the rest": 5}, "states_at_the_fermi_level_per_eV_per_atom_of_its_element": {"Ca 3d": 0.15, "Co 3d": 0.81, "Rh 4d": 0.41, "As 4s": 0.022, "As 4p": 0.25}}, "ground_state": {"method": "r²SCAN", "program": "our DFT code", "energy_above_hull_meV_per_atom": 83, "magnetic_order": "antiferromagnetic"}, "notes_on_the_results": {"notes": ["Within 1.5 eV of the Fermi level the density of states, per eV and atom and averaged over about 0.1 eV, is highest (1.57) at −1.20 eV. Within 1.5 eV of the Fermi level it is lowest (0.29) at +0.65 eV.", "The remaining notes are on the crystal's structure and ground state.", "In its magnetic order, a distortion strains the crystal by up to 0.2% and shifts atoms by up to 0.03 Å, which is averaged out in the structure that is given."]}, "run_times": {"this_property": ["Our DFT code, r²SCAN single point with density of states, 2 runs (22 atoms, 6×6×6 k-mesh, 11×11×11 k-mesh for the density of states, spin-polarised): 5.6 to 7.4 min each on 16 vCPUs (AMD EPYC).", "Of these, the runs added for the analysis of the shells (methods run: r²SCAN) used 90 vCPU-minutes.", "Of these, the runs added for the analysis of the Fermi level (methods run: r²SCAN) used 2.0 vCPU-hours.", "A calculation may also rest on runs that weren't added for it."]}}